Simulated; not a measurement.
{"formula": "WO3", "space_group": "Pbcn", "property": "vacancy", "of": {"defect": "O vacancy", "site": ["O", "8d", 0.2181, 0.4948, 0.0122], "charge": 0}, "method": {"name": "r²SCAN supercell, relaxed in a fixed cell", "program": "dft", "known_error": "In 25 pure metals the vacancy's energy was 0.3 eV from the measured one on average and up to 1.1 eV off, and O's in twelve oxides 0.8 eV and up to 1.9; no alloy or metallic compound was checked, and of magnetic compounds only two oxides, whose O vacancies were 0.3 and 0.9 eV too high."}, "notes": ["It is in a supercell of 64 atoms that repeats every 10.5 Å.", "In the compound the chemical potential of O is at most its element's, and wherever it is lower, the vacancy costs less by as much.", "This functional tends to spread electrons that may really be localised, with a distortion and a deep level, and no starting structure was made to localise a single one.", "Only the neutral defect was calculated, though in a crystal with a gap a charged one may cost less.", "An element's sites are numbered in the order in which the structure lists them.", "The values leave out spin–orbit coupling.", "The remaining notes are on the crystal's structure and ground state.", "A measured crystal that otherwise matches it is reported with a distortion to a lower symmetry, which the calculated one lacks.", "The gap in r²SCAN is typically 20 to 30% too narrow, by our tests."], "caution": "Some of these results are doubtful; see the notes after them.", "structure": {"cell": {"a": 7.338, "b": 7.769, "c": 7.58}, "sites": [["W", "8d", 0.2482, 0.2181, 0.0279], ["O", "8d", 0.0004, 0.2206, 0.9655], ["O", "8d", 0.2144, 0.2424, 0.2594], ["O", "8d", 0.2181, 0.4948, 0.0122]], "relaxed_in": "r²SCAN", "starting_structure": "a calculated one from the Materials Project"}, "values": {"formation_energy_with_its_atom_put_in_its_element_eV": 3.62, "the_same_with_no_atom_moved_eV": 5.82, "element_as": "O₂ molecules", "change_of_net_moment_muB": 0.0}, "ground_state": {"method": "r²SCAN", "program": "dft", "energy_above_hull_meV_per_atom": 0, "magnetic_order": "none"}, "notes_on_the_results": {"notes": ["Of the sites that DFT relaxed, the cheapest is O3. The energy with no atom moved is rough, since it adds the gain by relaxing as found on the relaxation's coarser k-points.", "Relaxing moves the nearest atom, W, by 0.61 Å outwards. The only distance that shortens by 0.4 Å or more, to under 3.6 Å, is O–W, from 2.16 to 1.75 Å.", "The crystal's gap in r²SCAN is 2.01 eV, and the vacancy leaves 2.0 electrons in the conduction band or near it. Electrons or holes crowd the band of so small a cell, and an estimate of that, 0.29 eV, has been taken off the energy. Even so, the vacancy's energy can lie 0.5 eV from a lone one's.", "The final run's finer k-points raised the vacancy's energy by 0.14 eV, which is included. A learned potential (PET-OMat) gave DFT its first guesses, and found no other low minimum by pushing the atoms around this vacancy. From the undistorted crystal, DFT reached the same energy. Also relaxed: O2, 0.19 eV higher (its largest move is O's 0.62 Å and its highest filled level lies about 1.9 eV above the valence band); O1, 0.86 eV higher (its largest move is O's 0.58 Å and its highest filled level lies about 1.9 eV above the valence band)."]}, "run_times": {"this_property": ["The learned potential PET-OMat, relaxations of a supercell with a vacancy (63 atoms, 3 defect positions): 2.3 min on 16 vCPUs (Intel Xeon).", "r²SCAN relaxation in a fixed cell, 7 runs (2×2×2 k-mesh): from 26 s (63 atoms, 8 steps) to 45 s (63 atoms, 12 steps) on 16 vCPUs (AMD EPYC), summing to 4.2 min.", "r²SCAN single point, 17 runs: from 17 s (63 atoms, 2×2×2 k-mesh) to 40 s (63 atoms, 16 k-points) on 16 vCPUs (AMD EPYC), summing to 7.9 min.", "r²SCAN single point, 4 runs: from 13 s (32 atoms, 16 k-points) to 5.3 min (63 atoms, 2×2×2 k-mesh, spin-polarised) on 4 vCPUs, summing to 8.2 min.", "Together these used 4.4 vCPU-hours.", "Its runs, timed or not, include those on the perfect crystal, but not any shared ones behind its element's energy."]}}